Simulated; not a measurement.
{"formula": "Rb2HgSnTe4", "space_group": "I-42m", "property": "second-order optical susceptibility", "method": {"name": "r²SCAN perturbation theory to third order, for the electrons at low frequency with the ions held, on the structure from r²SCAN+rVV10", "program": "The DFT code, with our own scripts for the figures over directions", "known_error": "In our tests on CdTe, ZnGeP₂, GaAs and ZnO, whose gaps in r²SCAN are under 1.5 eV, the largest entries were 1.2, 1.2, 1.35 and 3.2 times those measured with infrared light (ZnO's by Zu et al., arXiv:2304.14532), and a smaller entry was far rougher."}, "notes": ["The response has local fields but no excitons, and keeps r²SCAN's own gap, which is about 0.8 eV on its k-mesh, though a mesh can miss the band edges.", "d is half of χ⁽²⁾, in Voigt's notation with x, y and z along a, b and c. Symmetry, and Kleinman's at low frequency, gives the entries that aren't listed, and all change sign in the inverted crystal.", "A powder's d is Kurtz and Perry's root mean square over orientations, which ignores phase matching. The largest d is a size, without its sign.", "The tests that give the known error had no compound of Hg.", "The values leave out spin–orbit coupling.", "The remaining notes are on the crystal's structure and ground state.", "Without spin–orbit coupling, a narrow gap in r²SCAN+rVV10 of a compound of Sb, Te, Hg or Tl can be too wide as well as too narrow.", "With spin–orbit coupling a gap in r²SCAN+rVV10 is usually too narrow, so it needn't be nearer the real one than the gap without."], "structure": {"cell": {"a": 8.789, "c": 7.418}, "sites": [["Rb", "4c", 0, 0.5, 0], ["Hg", "2a", 0, 0, 0], ["Sn", "2b", 0, 0, 0.5], ["Te", "8i", 0.1726, 0.1726, 0.2615]], "relaxed_in": "r²SCAN+rVV10", "starting_structure": "a measured one from the Crystallography Open Database"}, "values": {"powder_d_pm_per_V": 72.7, "largest_d_with_pump_and_harmonic_polarised_alike_pm_per_V": 99.4, "light_polarised_for_that_d": "at θ = 55° from z and φ = 45° from x", "d_pm_per_V": {"d14": -86.1}, "refractive_indices_for_light_polarised": {"across c": 2.53, "along c": 3.106}, "miller_ratio_pm_per_V": 0.267}, "ground_state": {"method": "r²SCAN+rVV10", "program": "dft", "energy_above_hull_meV_per_atom": 0, "magnetic_order": "none"}, "notes_on_the_results": {"notes": ["Miller's ratio is the powder's d over the cube of the mean linear susceptibility. The run bounds its own numerical error at 0.09 pm/V in an entry of d."]}, "run_times": {"this_property": ["r²SCAN DFPT Raman tensors and χ⁽²⁾ with their ground state (8 atoms, 4×4×4 k-mesh, 7×7×7 k-mesh for the density and further k-points of its own for the field's response): 4.7 min on 16 vCPUs (AMD EPYC)."]}}